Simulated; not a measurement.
{"film": "amorphous In–Zn oxide (In:Zn = 1:3)", "defect": "an oxygen vacancy", "method": "Plane-wave PAW DFT in VASP 6.6.1, with the potentials In_d, Ga_d_GW, Zn, O and H, at 450 eV, in a periodic amorphous cell of about 72 metal atoms, made self-consistent at the one k-point (¼, ¼, ¼). Each run begins with a rough one in PBEsol, which in a charged cell gives a BRMIX warning, as it starts from neutral atoms. Every run is a single point at a structure that r²SCAN relaxed in our DFT code, in a cell that a learned potential had quenched. A defect's structure is a minimum from a search about one site. It needn't be the lowest there, nor its charge the stable one. The cell has one defect for about 100 O, and a uniform background cancels any charge. Its O are matched to the perfect film's by the least movement, which also names any vacant site, and a distance from the defect is from the nearest of that site and its H. r²SCAN and LAK are meta-GGAs, and HSE06 is a screened hybrid. A quadrupole coupling, as NMR sees it, is C_Q = eQV_zz/h, where V_zz is the largest principal value in size of the electric field gradient at the nucleus, with the atoms at rest and no spin. η is that tensor's asymmetry, from 0 to 1, and near 1 the sign of C_Q means little. Q is 2.85783 for ²H, −25.58 for ¹⁷O, 772 for ¹¹⁵In, 107 for ⁷¹Ga and 122 for ⁶⁷Zn, in mb (Pyykkö, Mol. Phys. 116, 1328, 2018), the last good to 8%. The cores are frozen, so their polarisation is left out. The atoms described are any H, any hydroxyl's O, the nearest metal to any H on metal and, where electrons are trapped, the nearby metal or pair of metals whose spheres gain most s electrons in r²SCAN. Beside an H, those must also match the metals that hold the electrons in our DFT code. If that leaves no O or no metal, the most changed one is added, which is that within 4 Å whose 1s level the defect moves most, up or down. In, Ga and Zn count as bonded to O within 2.65, 2.35 and 2.5 Å, and to H within 2.45, 2.2 and 2.25, and H to O within 1.3.", "film's_making": "The film is modelled by 7 cubic, periodic and stoichiometric cells of 153 atoms, with no surface and no hydrogen of their own. A learned potential cooled each from a melt, at 30 K/ps from 1,900 to 700 K, at no pressure. Most compositions were cooled more slowly, but those like this one then tend to crystallise. 3 more of this film's cells were dropped for beginning to crystallise. r²SCAN relaxed the cells to zero pressure, though a cube keeps a shear stress of about 1 GPa, and aged them: it put a vacancy (neutral, and +2) or a proton at each O, or a hydride beside each metal atom, relaxed, undid that and relaxed again, and kept any form that was over 0.04 eV lower with no O–O or metal–metal bond. A wider search can still find lower ones. A sputtered or ALD film isn't made so, and its structure may differ.", "known_errors": "Against PySCF's r²SCAN with all electrons in 11 small molecules, the gradients at In, Ga and Zn were on average 10 to 12% too small with the usual potentials, and 2 to 4% with semicore ones, which free the next s and p shells. With either they were about 4% too small at O, and 3% too large at H. In four cells of amorphous InGaZnO₄, semicore potentials raised In's by 10%, Ga's by 9% and Zn's by 4%. No value here is corrected for that. In five defects' cells with the usual potentials, a cutoff of 600 eV or four k-points moved an element's in r²SCAN by under 1% on average. No larger cell was tried, and no second code has repeated a film.", "lab_check": "Against seven measured couplings of Zn, Ga and O in crystalline oxides and hydroxides, r²SCAN's median miss was 20%, which misses our bar of 15%, LAK's 20% and HSE06's 18%. r²SCAN's were 20 to 26% too small at three Ga, 43% at the one Zn, and up to 17% too large at three O. With semicore potentials, which we tried afterwards, its median miss was 18%. We found none at In or H, or in a film.", "series": "Quadrupole couplings: oxygen vacancies in amorphous In–Zn oxide (In:Zn = 1:3)", "cell": {"name": "cell 2, site 130", "atoms_with_no_defect": "In18 Zn54 O81", "side_Å": 12.27, "film's_density_g/cm³": 6.03}, "charge": "+2", "metals_about_the_vacant_site_in_the_perfect_film": "In2Zn2", "atoms_within_4_Å_of_the_defect_or_described_below,_by_their_numbers_in_this_cell,_xyz_in_Å": "the vacant site: 0.00 0.00 0.00; In 14: -0.92 0.26 1.98; Zn 38: 0.21 2.33 -0.77; Zn 33: 2.31 0.58 0.72; O 145: 0.97 1.10 2.06; O 127: -0.60 -1.89 1.72; O 84: 0.90 -0.05 -2.47; In 3: -0.27 -1.75 -1.98; O 107: -1.00 2.40 0.70; O 101: 1.49 -2.42 -0.75; O 150: 2.07 2.26 -0.33; In 13: 1.33 -2.61 1.36; O 112: -1.80 -2.61 -0.89; O 130: -2.91 0.70 1.62; O 118: 2.72 -1.05 1.78; Zn 44: -2.83 2.08 0.11; O 139: -3.19 0.80 -1.35; O 81: -0.42 2.63 -2.48; O 121: 3.62 0.13 -0.76; Zn 40: -2.21 -2.79 1.06; O 104: -1.66 -0.83 -3.41; In 7: -0.53 0.96 -3.74; In 16: 0.67 3.15 2.24; Zn 37: 3.41 -1.86 -0.72", "nuclei": [{"nucleus": "¹⁷O of atom 150", "is": "the most changed O within 4 Å", "neighbours_(and_how_many_O_each_metal_has)": "Zn at 1.91 Å (3 O), Zn at 2.00 Å (4 O), Zn at 2.01 Å (4 O), In at 2.14 Å (5 O)", "from_the_defect_Å": 3.08, "in_the_perfect_film": "Zn at 1.96 Å (4 O), Zn at 1.99 Å (4 O), Zn at 2.06 Å (5 O), In at 2.12 Å (5 O)", "moved_from_there_Å": 0.05, "in_the_perfect_film_in_r²SCAN": {"C_Q_MHz": 3.06, "η": 0.35}, "C_Q_MHz": {"r²SCAN": 2.23, "LAK": 2.15, "HSE06": 2.31}, "η": {"r²SCAN": 0.6, "LAK": 0.66, "HSE06": 0.54}}, {"nucleus": "⁶⁷Zn of atom 38", "is": "the most changed metal within 4 Å", "neighbours": "O at 1.85, 1.90 and 1.91 Å; nearest metal Zn at 3.04 Å", "from_the_defect_Å": 2.46, "in_the_perfect_film": "O at 1.89, 1.99, 2.01 and 2.07 Å; nearest metal Zn at 2.77 Å", "moved_from_there_Å": 0.41, "in_the_perfect_film_in_r²SCAN": {"C_Q_MHz": -18.3, "η": 0.74}, "C_Q_MHz": {"r²SCAN": 56.7, "LAK": 57.8, "HSE06": 57.4}, "η": {"r²SCAN": 0.19, "LAK": 0.18, "HSE06": 0.2}}], "other_atoms_within_4_Å": {"columns": "the atom (and its neighbours), its distance from the defect in Å, C_Q in MHz in the perfect film in r²SCAN, the same here in r²SCAN, LAK and HSE06, and η here in r²SCAN", "rows": ["In 14 (5 O) 2.20 302 262 258 278 0.67", "Zn 33 (4 O, was 5 O) 2.49 20.7 57.1 58.4 57.2 0.03", "O 145 (In2Zn, was In2Zn2) 2.53 3.42 4.76 4.51 4.91 0.30", "O 127 (In2Zn2, was InZn3) 2.62 -1.63 3.50 3.36 3.66 0.39", "O 84 (In2Zn) 2.63 2.85 3.05 2.80 3.26 0.36", "In 3 (5 O, was 6 O) 2.66 223 -228 -225 -244 0.81", "O 107 (In2Zn3) 2.70 -2.44 1.63 1.63 1.63 0.60", "O 101 (In2Zn2) 2.94 3.23 -3.16 -3.01 -3.34 0.81", "In 13 (5 O) 3.23 -166 106 105 112 0.34", "O 112 (InZn3) 3.29 -3.22 -4.33 -4.10 -4.58 0.93", "O 130 (InZn3) 3.40 3.43 4.06 3.90 4.21 0.87", "O 118 (InZn3) 3.42 4.43 4.15 3.96 4.31 0.26", "Zn 44 (4 O) 3.51 17.9 20.5 21.1 21.3 0.86", "O 139 (Zn4) 3.55 5.19 5.02 4.68 5.22 0.16", "O 81 (InZn2) 3.64 3.51 3.75 3.51 3.92 0.06", "O 121 (InZn3, was InZn4) 3.70 -1.64 -1.71 -1.62 -1.82 0.75", "Zn 40 (4 O, was 5 O) 3.72 -21.8 -13.0 -13.2 -13.3 0.34", "O 104 (In2Zn2) 3.88 1.43 -0.86 -0.81 -0.96 0.71", "In 7 (5 O) 3.90 100 -85 -83 -90 0.75", "In 16 (5 O) 3.93 -224 -183 -183 -194 0.67", "Zn 37 (4 O) 3.95 -12.6 8.6 8.8 8.8 0.93"]}, "run_times": ["r²SCAN ground state, with core levels and field gradients, in VASP, 2 runs (152 to 153 atoms): 330 to 553 s each on 16 vCPUs (AMD EPYC, Intel Xeon).", "LAK ground state, with core levels and field gradients, in VASP (152 atoms): 420 s on 16 vCPUs (Intel Xeon).", "HSE06 ground state, with core levels and field gradients, in VASP (152 atoms): 1,681 s on 16 vCPUs (Intel Xeon)."]}